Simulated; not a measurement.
{"formula": "MgBeSi2P4", "space_group": "I-4", "property": "point defect", "of": {"defect": "Be on Mg's site"}, "method": {"name": "HSE06 supercell at one k-point, with the atoms held where r²SCAN left them after a search in PBEsol, and corrected for its size", "program": "VASP 6.6.1, with our DFT code for the band gap and the permittivities, and pydefect 0.10.1 for the correction", "known_error": "This sort of defect wasn't checked systematically, but donors' levels deeper than 0.1 eV were 0.3 eV from measured ones on average, and anion vacancies' 0.5 eV."}, "notes": ["Charges from +2 to −2 were calculated, in a supercell of 48 atoms whose images lie 10.0 Å apart. There, at one mean-value k-point, away from Γ, VASP relaxed 15 defect structures with PBEsol, and then, with r²SCAN, the best at each charge that the defect held. A relaxation stops, often at its first step in the second functional, once it is predicted to gain under 4 meV more in the first or 8 meV in the second, and that gain is counted. One that runs out of steps may have up to 50 meV left. The size correction (after Kumagai and Oba) uses a static permittivity of 10.1 to 10.4 by axis.", "VASP then ran HSE06 on one of the defect's structures and on the perfect cell, with the atoms held. Those are the states that were stable in r²SCAN or might become so, and the hybrid hasn't tested any other charge. The valence-band top is the perfect cell's highest level, moved by r²SCAN's step from its k-point to the true top, and the gap of 2.0 eV is HSE06's by our DFT code.", "An electron that might trap itself beside it wasn't sought. Only the nearest neighbours are listed, so longer bonds may be left out.", "The remaining notes are on the crystal's structure and ground state.", "The gap in r²SCAN is typically 20 to 30% too narrow, by our tests."], "values": {"host_band_gap_eV": 1.98, "stable_charges": [0], "transition_levels": []}, "structure": {"cell": {"a": 5.368, "c": 10.417}, "sites": [["Mg", "2a", 0, 0, 0], ["Be", "2c", 0, 0.5, 0.25], ["Si", "2b", 0, 0, 0.5], ["Si", "2d", 0, 0.5, 0.75], ["P", "8g", 0.2288, 0.2354, 0.3657]], "relaxed_in": "r²SCAN", "starting_structure": "a calculated one from the Open Quantum Materials Database"}, "ground_state": {"method": "r²SCAN", "program": "our DFT code", "energy_above_hull_meV_per_atom": 54, "magnetic_order": "none"}, "notes_on_the_results": {"notes": ["The defect is neutral at every Fermi level, with no level found in the gap. No positive state was found to be stable in the gap. No negative state was found to be stable in the gap.", "Counting from the valence-band top, the study from r²SCAN's energies, in the same gap, has no level in the gap.", "At a charge of 0, it has 4 P at 2.22 Å, where Mg had 4 P at 2.47 Å."]}, "run_times": {"this_property": ["Our DFT code, r²SCAN single point (8 atoms, 75 k-points): 4 s on 4 vCPUs (Intel Xeon 6975P-C).", "Our DFT code, HSE06 single point with band energies (8 atoms, 75 k-points, bands at 4 k-points): 44 s on 16 vCPUs (Intel Xeon).", "Our DFT code, r²SCAN single point with band energies (8 atoms, 128 k-points, bands at 4 k-points): 4 s on 4 vCPUs (AMD EPYC 9R45).", "Our DFT code, r²SCAN DFPT Γ-point phonons, permittivity and Born charges with their ground state (8 atoms, 5×5×5 k-mesh, further k-points of its own for the field's response): 52 s on 4 vCPUs (Intel Xeon 6975P-C).", "pydefect, finite-size charge corrections, 13 runs: 2 to 3 s each on 4 vCPUs, summing to 31 s.", "Its runs, timed or not, include those on the perfect crystal, and the semilocal search for the defect's structures."]}}